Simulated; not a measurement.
{"what": "Modifying a surface, as before an etch: O replaced by 2 F, on a rearranged form of amorphous SiO₂ with F", "coverage": "2 exchanges in the cell, which is 1.4 per nm²", "series": "The coverage changes, through 1, 2, 3, 4 and 6 in the cell.", "method": "Plane-wave PAW DFT in our DFT code, with a smooth cutoff centred on 570 eV, a Γ-centred 2×2 mesh, a dipole correction, and Gaussian smearing of 0.02 eV, extrapolated to zero. Slabs and gases were relaxed in r²SCAN+rVV10. RPBE, rev-vdW-DF2 and HSE06 are single points on the r²SCAN+rVV10 structures and lattice, and of those only rev-vdW-DF2 has dispersion. The cell keeps the untreated lattice, so a modified layer can be strained. Energies have no zero-point, thermal or spin–orbit terms, and none is a barrier. Each slab's energy had a search for lower electronic states, spin-polarised ones included (a lighter one in HSE06). Each gas is the lowest of a few shapes, in each functional's own lowest spin, which needn't be the measured ground state.", "starting_surface": "F₆H₆O₅₄Si₂₉, over 145.1 Å². The slab was cut from a glass that the learned potential PET-MAD-S 1.6 quenched from the melt, and that r²SCAN+rVV10 relaxed to zero stress. Its lower part is held, and the cut bonds there are capped with H or OH. That potential chose which silanols to condense, and annealed the top, and r²SCAN+rVV10 then chose among several forms. F took the place of every silanol's OH, and one Si bears two. This is one patch of 1.5 nm² of one glass, whose sites differ from each other and from other patches'. It has strained small rings, and hollows about 5 Å deep. Its highest filled level lies at its back. All that, and any count in its name, describes the surface as it was first made. A further search with nothing added, on learned potentials and then in DFT, found a rearranged form, which is the start here. Its energy against the first, in eV a cell, is -1.61 in r²SCAN+rVV10, -1.81 in RPBE and -1.60 in rev-vdW-DF2. Back bonds broken: 3 Si–O. New ones: 3 Si–O. Atoms other than H, N, O, S and halogens that lie over 1.2 Å from the first places that they best match: 5 Si (up to 2.1 Å). Its top, from which heights count, lies 0.7 Å above the first form's. A real surface needn't have this form.", "search": "Basin hopping with short anneals, on the learned potentials PET-MAD-XS and PET-MAD-S (1.6), which have no spin, tried 4,126 structures, with the added atoms on the surface, in its bonds and beneath it. From the lowest, 400 more were tried on another learned potential. The lowest from a search that began on the surface as it was first made was a start and a candidate too. The surface's own atoms could move, but none was added or lost beyond the exchange, which fixes only the net composition. A structure didn't count if a molecule had come off, if two like added atoms had bonded, if one lay among the held atoms, or if it stood over 6 Å above the starting top. DFT calculated 22 of them and relaxed 17, with PET-MAD-S choosing the optimiser's steps. The lowest in this cell needn't be the real surface's form, nor one that it can reach.", "known_errors": "This surface's values haven't been checked against measurements. On elemental metals, r²SCAN+rVV10 overbound 14 measured adatoms by a mean 12% of their bonds (0.41 eV), and RPBE erred by 5%. Against nine measured enthalpies of reactions among main-group gases, the bare electronic energies were off by a mean 2% (0.16 eV) in r²SCAN+rVV10, 8% in RPBE, 5% in rev-vdW-DF2 and 2% in HSE06. Against four of tungsten's fluorides, which also lack spin–orbit coupling, r²SCAN+rVV10 overbound by a mean 7% (0.9 eV). Removal energies haven't been checked against measurements, and aren't etch rates. They can jump by several eV between coverages, with how well the hole heals. Of about 1,600 whose remaining atoms another calculation also reached, a fifth were over 10% lower with the rest in its lowest known form. RPBE's removal energies can be far below the others'. In one test each on Si, TiN and HfO₂, relaxing the slabs in RPBE at its own volume raised them by 1, 5 and 19% (up to 0.65 eV), which closed under a fifth of that difference. A second search, twice as hard and from another seed, ended over 0.05 eV a cell above or below the first in 3 of 78 plain overlayers, and in 33 of 76 rebuilt layers. Those 33 differed by a median 3% of the mean reaction energy (0.04 eV), and four by over 10%. On the same structures and one k-point, VASP differed from our DFT code by a mean 0.7% in both 173 reaction energies (0.01 eV) and 100 removal energies (0.03 eV). Lower structures can still have been missed. A rebuilt layer's shift of levels depends on the structure that its search ended in, which all the methods share. In 76 such layers a second search moved it by a mean 22% (0.24 eV) in r²SCAN+rVV10, and by up to 2 eV, with a change of sign. It moved 78 plain overlayers' shifts by a mean 4%, and seven of those by 0.05 to 0.5 eV.", "lowest_structure_in_r²SCAN+rVV10": "Back bonds broken in the cell, besides those of the atoms that were exchanged: 0. Added atoms that lie beneath a neighbour: 0. Added atoms that lie within the surface, under atoms that they aren't bonded to: 2. Atoms other than H, N, O, S and halogens that lie over 1.2 Å from the starting places that they best match: 2 Si (up to 1.4 Å).", "reaction_energies_eV (negative is downhill)": [{"reaction": "O(surface) + 2 HF(g) → 2 F(surface) + H₂O(g)", "mean_from_the_starting_surface": {"r²SCAN+rVV10": -1.25, "RPBE": -1.13, "rev-vdW-DF2": -1.13, "HSE06": -1.13}, "methods_on_its_sign": "they agree", "mean_from_1_to_2_in_the_cell": {"r²SCAN+rVV10": -1.14, "RPBE": -1.0, "rev-vdW-DF2": -1.01, "HSE06": -1.02}}, {"reaction": "O(surface) + F₂(g) → 2 F(surface) + 1/2 O₂(g)", "mean_from_the_starting_surface": {"r²SCAN+rVV10": -4.39, "RPBE": -4.16, "rev-vdW-DF2": -4.13, "HSE06": -4.33}, "methods_on_its_sign": "they agree"}], "taking_off_an_atom": {"about": "The energy to take one atom of the surface into the gas, alone or with ligands from within 5 Å. PET-MAD-S ranked up to 12 unlike atoms that have enough within that reach, mostly with only their own and the nearest others, and DFT relaxed what the easiest of those left behind. That had no further search, so each value is an upper bound on its reaction's energy in this cell. A lone atom was taken from a modified site. Bonds and moves are net changes, since a like atom can drop into the hole. Only these products were tried.", "from_this_surface": [{"leaves_as": "SiF₄(g)", "its_unpaired_electrons_in_r²SCAN+rVV10": 0, "energy_eV": {"r²SCAN+rVV10": 6.8, "RPBE": 5.83, "rev-vdW-DF2": 6.37, "HSE06": 6.51}, "methods_on_the_sign": "they agree", "bonds_cut": {"Si–O": 2, "Si–F": 2}, "net_bonds_gained_by_the_rest": {"Si–O": 1, "Si–F": 1}, "its_ligands": "It had 2 of its 4 ligands, and took 2 from other atoms.", "atoms_tried": 5, "largest_move_of_the_rest_Å": 1.31}]}, "the_modified_layer": {"about": "All in r²SCAN+rVV10, as means over each group. For the surface's own atoms, two numbers are the values before and after the modification. Bonds are judged by distance. A back bond joins two of the starting surface's atoms, other than H and terminal groups, and counts as broken once it's 25% longer or another atom has gone into it. ICOHP (more negative for a stronger covalent bond, and not a bond energy) and the bond order ICOBI come from our DFT code's own, still provisional projection, and compare only between bonds of the same elements. Bader's charges are left out where their basins are in doubt. Löwdin's depend on the projection, and show only trends.", "added_atoms": [{"atoms": "4 F, bonded to 1 Si", "height_over_those_Å": 0.41, "Bader_charge_e": -0.86, "Löwdin_charge_e": -0.47, "F–Si": {"length_Å": 1.571, "ICOHP_eV": -9.11, "ICOBI": 0.68}}], "lowest_and_highest_added_atom_over_the_starting_top_Å": [-3.74, -1.11], "mean_distance_to_the_nearest_like_added_atom_Å": {"F": 4.69}, "the_surface's_atoms": [{"atoms": "4 Si, bonded to 1 F of the added atoms", "rise_Å": 0.18, "Bader_charge_e": [3.37, 3.38], "change_of_Löwdin_charge_e": 0.07, "back_bonds_an_atom": {"before": 3.2, "kept": 2.2, "lost_in_the_exchange": 1.0}, "kept_back_bonds": {"to": "O", "length_Å": [1.619, 1.606], "ICOHP_eV": [-8.99, -9.15], "ICOBI": [0.756, 0.77]}}], "broken_back_bonds_in_the_cell": 0}, "levels_eV": {"about": "The edges are the highest filled and lowest empty levels on the mesh, from the vacuum over the top face. The whole slab's are often states of its untreated back, so the upper half's take only levels with a third or more of their weight above about the starting slab's middle, and can jump by 1 eV or more as a level crosses that share. They are a thin slab's, which may be surface states, and aren't the bulk's ionisation energy or electron affinity.", "edges": {"r²SCAN+rVV10": {"before": {"whole_slab": [-9.01, -2.43], "upper_half": [-9.15, -2.43]}, "after": {"whole_slab": [-9.04, -2.44], "upper_half": [-9.33, -2.44]}}, "HSE06": {"before": {"whole_slab": [-9.98, -2.27], "upper_half": [-10.05, -1.92]}, "after": {"whole_slab": [-10.03, -2.28], "upper_half": [-10.26, -1.94]}}}, "rise_of_the_vacuum_level_over_the_held_atoms'_potential": {"r²SCAN+rVV10": 0.02, "RPBE": 0.02, "rev-vdW-DF2": 0.02, "HSE06": 0.03}}, "other_structures": {"others_that_r²SCAN+rVV10_relaxed_to_within_0.01_to_0.2_eV_a_cell": 2, "some_with_other_sites_or_bonds (which needn't be the next lowest)": [{"r²SCAN+rVV10_energy_above_this_one_eV_a_cell": 0.18, "added_atoms": "3 F bonded to 1 Si; 1 F bonded to 1 Si, with at least one of those over 0.6 Å above it. Broken bonds of the surface's own: 0."}]}, "structure": {"about": "Relaxed in r²SCAN+rVV10, in Cartesian Å, and without its 35 deepest atoms.", "cell": [[12.048, 0.0, 0.0], [-0.184, 12.041, 0.0], [0.0, 0.0, 30.0]], "added": ["F 8.00 5.88 11.60", "F 8.80 0.84 11.02", "F 4.40 3.47 10.40", "F 11.80 6.13 8.96"], "others": ["F 2.46 6.62 12.78", "F 10.54 9.42 12.10", "F 6.42 3.01 11.86", "O 0.34 7.66 11.75", "F 11.23 1.12 11.71", "Si 1.89 7.29 11.49", "F 5.31 8.35 11.31", "O 2.74 8.62 11.16", "Si 11.12 8.38 11.07", "O 4.36 10.70 10.75", "O 9.95 7.34 10.74", "F 10.00 4.72 10.59", "Si 4.16 9.12 10.57", "Si 10.28 0.83 10.50", "Si 5.74 2.67 10.50", "Si 9.10 6.00 10.49", "O 5.45 1.09 10.42", "O 2.00 6.23 10.28", "O 10.43 11.44 9.86", "O 11.64 9.16 9.75", "Si 4.59 11.88 9.67", "O 10.50 1.99 9.41", "O 6.69 3.14 9.28", "O 3.34 0.30 9.09", "O 8.37 6.00 9.05", "O 4.23 8.81 8.98", "Si 11.41 10.54 8.95", "Si 1.32 5.94 8.85", "O 0.75 11.31 8.71", "O 5.56 11.35 8.47", "O 6.63 7.90 8.46", "O 1.64 4.42 8.40", "O 7.71 0.93 8.22", "Si 2.05 0.29 8.14", "O 8.09 10.42 8.11", "O 1.44 1.79 8.08", "Si 7.41 2.50 7.99", "Si 7.92 7.07 7.94", "Si 10.26 2.44 7.89", "Si 5.19 8.23 7.83", "O 1.82 7.01 7.77", "O 8.84 3.22 7.76", "Si 6.98 11.53 7.72", "O 9.17 8.07 7.71", "O 10.68 10.21 7.54", "Si 1.05 3.23 7.48", "O 11.49 3.39 7.43", "O 4.45 6.89 7.27", "Si 9.21 9.60 7.24", "O 10.25 1.12 6.92", "O 6.46 2.62 6.70", "O 2.31 11.82 6.69", "Si 2.96 7.02 6.62", "O 5.33 9.28 6.56", "O 7.46 6.42 6.54", "O 6.86 11.43 6.10", "O 1.65 3.39 5.98", "O 4.27 3.76 5.97"]}, "run_times": ["r²SCAN+rVV10 relaxation of the starting surface in our DFT code, with other functionals' single points, 2 runs (95 atoms): 427 to 536 s each on 16 vCPUs (AMD EPYC).", "r²SCAN+rVV10 relaxations of a gas in our DFT code, with other functionals' single points, 5 runs (2 to 5 atoms): 69 to 1,851 s each on 8 vCPUs (AMD EPYC).", "relaxations with the treatment undone, on the learned potential PET-MAD-S (1.6): 140 s on 16 vCPUs (AMD EPYC).", "HSE06 single points in our DFT code, from r²SCAN+rVV10's states, 2 runs (95 to 97 atoms): 1,289 to 1,355 s each on 32 vCPUs (AMD EPYC 9755, Intel Xeon).", "basin hopping on the learned potentials PET-MAD-XS and PET-MAD-S (1.6), 3 runs (97 atoms): 987 to 1,527 s each on 16 vCPUs (AMD EPYC, Intel Xeon).", "random changes to structures, with no calculation, 2 runs: 5 to 7 s each on 4 vCPUs (AMD EPYC).", "relaxations with a learned potential, and not DFT, 2 runs (97 atoms): 24 to 26 s each on one shared H100.", "r²SCAN+rVV10 relaxations of a coverage's candidates in our DFT code, with other functionals' single points (97 atoms): 4,933 s on 16 vCPUs (Intel Xeon).", "r²SCAN+rVV10 relaxations of the surfaces that products leave behind, in our DFT code, with other functionals' single points (92 atoms): 485 s on 16 vCPUs (AMD EPYC)."]}